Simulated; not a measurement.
{"formula": "La2SnAs", "space_group": "Cmcm", "property": "Mössbauer parameters", "of": {"nucleus": "119Sn"}, "method": {"name": "r²SCAN+rVV10", "program": "dft", "known_error": "In our tests its isomer shifts missed 27 measured ones by 0.12 mm/s on average, and its splittings were typically a quarter off, and too large for tin(II)."}, "notes": ["The parameters are for atoms at rest. Velocities are for the γ ray of 23.87 keV. The splitting has the sign of eQVzz, for the excited level's tabulated quadrupole moment Q of −132 mb (Stone, IAEA, INDC(NDS)-0833, 2021).", "The isomer shift is against CaSnO₃ or SnO₂, from the density at the nucleus by a straight line that is fitted to the measured shifts of 27 sites. How well it ranks similar crystals hasn't been tested.", "Spin–orbit coupling is left out, which can move the gradients at and beside Sn. In our tests it moved some heavy elements' by next to nothing, and Bi's in Bi₂Se₃ by over half."], "values": {"sites": {"Sn": {"isomer_shift_mm_per_s": 1.99, "quadrupole_splitting_mm_per_s": 1.63, "Vzz_1e21_V_per_m2": -19.6, "asymmetry": 0.01, "Vzz_axis": "along a"}}}, "structure": {"cell": {"a": 4.58, "b": 24.538, "c": 4.388}, "sites": [["La", "4c", 0, 0.0689, 0.25], ["La", "4c", 0, 0.3111, 0.25], ["Sn", "4c", 0, 0.458, 0.25], ["As", "4c", 0, 0.1892, 0.25]], "relaxed_in": "r²SCAN+rVV10", "starting_structure": "a calculated one from the Alexandria database"}, "ground_state": {"method": "r²SCAN+rVV10", "program": "dft", "energy_above_hull_meV_per_atom": 20, "magnetic_order": "none"}, "notes_on_the_results": {"notes": ["By Löwdin's projections, Sn's valence shell holds 1.37 s and 2.93 p electrons, of which the p orbital along the axis of Vzz holds 1.12 electrons, and the two across it 0.90 each on average. These counts move charge from anions to cations, so they compare only between sites with like neighbours, and to about 0.03 electron. In our tests such counts followed large changes of a gradient, but not always those of about 10%. In a few test crystals an s electron was worth about +3.6 mm/s of shift, and a p electron −0.4."]}, "run_times": {"this_property": ["r²SCAN+rVV10 single point with electric field gradients, 2 runs (8 atoms): 18 s (800 k-points) and 27 s (1,728 k-points) on 16 vCPUs (AMD EPYC).", "r²SCAN+rVV10 single point (8 atoms, 336 k-points): 55 s on 4 vCPUs (AMD EPYC).", "Together these used 16 vCPU-minutes."]}}